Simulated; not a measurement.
{"formula": "NaLi3Ge2", "space_group": "Pnma", "property": "optical response and colour of a metal", "method": {"name": "r²SCAN", "program": "dft", "known_error": "In our tests on 21 metals, its reflectance near 633 nm missed the measured one by 4 percentage points in the median, but by 19 to 28 in copper, TiN and AuAl₂, and in an earlier test by 38 in VN."}, "notes": ["The spectrum is that of independent particles, without local fields or spin–orbit coupling. The free electrons' damping isn't calculated, but taken as 0.1 eV. The transitions between bands are smeared by 0.1 eV, and their lifetimes, which would smooth peaks and dips, are left out.", "The lowest plasmon is taken as the first energy at which ε₁ rises through zero with an ε₂ under 2, or under 5 if that zero is sharp. The strongest peak of energy loss can lie far higher. Over 8 eV ε₁ often grazes zero, so the plasmon can be many eV wide, and another zero could have counted. Its energy hasn't been tested against measurement."], "structure": {"cell": {"a": 12.657, "b": 4.435, "c": 7.746}, "sites": [["Na", "4c", 0.0047, 0.25, 0.173], ["Li", "4c", 0.0644, 0.25, 0.5741], ["Li", "4c", 0.252, 0.25, 0.2276], ["Li", "4c", 0.2813, 0.25, 0.5631], ["Ge", "4c", 0.1652, 0.25, 0.8823], ["Ge", "4c", 0.3529, 0.25, 0.904]], "relaxed_in": "r²SCAN", "starting_structure": "a calculated one from the Materials Cloud three-dimensional crystals database, as copied in the data set Massive Atomic Diversity"}, "values": {"unscreened_plasma_energy_of_free_electrons_eV": 3.61, "least_unscreened_plasma_energy_over_polarisations_eV": 1.33, "polarisation_of_plasmon_and_onset": "along b", "lowest_plasmon_eV": 13.14, "interband_onset_eV": null, "reflectance_percent": {"450 nm": 22, "550 nm": 39, "633 nm": 52, "650 nm": 54}, "permittivity_at_633_nm": {"ε1": 4.4, "ε2": 5.1}, "dip_in_reflectance": {"wavelength_nm": 450, "reflectance_percent": 22}, "interband_ε2": {"0.5 eV": 4.2, "0.75 eV": 1.2, "1 eV": 8.3, "1.25 eV": 17, "1.5 eV": 8.7, "2 eV": 5.1, "3 eV": 7.5, "5 eV": 7.9}, "colour_CIELAB": {"L*": 69, "a*": 7, "b*": 24, "C*": 25}, "sunlight_absorbed_by_an_opaque_piece_percent": 52, "daylight_through_a_10_nm_film_percent": 59, "width_of_hyperbolic_range_eV": 0.46, "absorption_of_a_small_sphere_in_water_um2_per_um3": {"400 to 700 nm": 24, "700 to 1350 nm": 8.0}, "mean_interband_ε2_from_800_to_2500_nm": 7.9}, "ground_state": {"method": "r²SCAN", "program": "dft", "energy_above_hull_meV_per_atom": 0, "magnetic_order": "none"}, "notes_on_the_results": {"notes": ["A reflectance is a flat surface's at normal incidence, and the colour is that of its mirror reflection in daylight. They and ε are means over polarisations. The film is free-standing, and the sunlight is AM1.5G. The sphere is far smaller than the wavelength, and a value for a range is a mean over photon energy. The dip is the lowest clear local minimum from 390 to 750 nm, and its place is only rough.", "The crystal is so anisotropic that the film is calculated from the whole tensor of ε, and not from its mean. The film's value is the daylight that passes through flat grains which are much wider than the wavelength, averaged over all their orientations, for unpolarised light that falls face on. A single crystal 10 nm thick would pass 47 to 76%, depending on its orientation. A film whose grains are far smaller than its thickness would pass 52%, by Bruggeman's effective medium. We haven't tested either model of the grains against a measured film, and grains of a size between them can give a value outside both.", "The free electrons' plasma energy is 3.61 eV (1.3 along a, 4.4 along b and 4.3 along c). The plasmon is given for light polarised along b, where the crystal conducts best. That polarisation's ε₁ first rises through zero at 0.95 eV, but with an ε₂ of 12 that is too damped to count as a plasmon. The lowest zero that is sharp, or has little loss, is the plasmon at 13.14 eV. By axis, the lowest plasmons are: none under 8 eV (a zero at 0.36 eV is too damped) along a, none under 8 eV (a zero at 0.95 eV is too damped) along b and 2.39 eV (a zero at 0.98 eV is too damped) along c.", "Up to 8 eV, the mean ε₂ of the transitions between bands has local peaks of 17 at 1.2 eV, 10 at 2.4 eV and 13 at 4.4 eV. For light polarised along b, the ε₂ of the transitions between bands is already over 1 at 0.3 eV, the lowest energy that is looked at, so no onset is given. A clear window, in which it stays under 1 just above the plasmon, is looked for only where the plasmon lies under 5 eV.", "At 633 nm, by axis, ε is 21 + 8.6i along a, −3.4 + 3.3i along b and −3.9 + 3.5i along c. Depending on the polarisation, it reflects 43% along a, 56% along b and 58% along c, a contrast of 15 points.", "Between 0.5 and 5 eV, a small sphere of it in water absorbs with its most prominent peak at 2.03 eV, where its cross-section for each volume is 46 μm² per μm³ and ε is −3.0 + 3.1i for the polarisation that absorbs most. By 5 eV that cross-section has risen further, to 65. The sphere's plasmon needs ε₁ near −3.5 and a small ε₂.", "From 0.44 eV to 0.90 eV the crystal is hyperbolic: ε₁ is negative for one polarisation and positive for another, and in both larger in size than ε₂. The loss matters least at 0.68 eV, where ε is 12 + 2.0i along a, −31 + 7.2i along b and −30 + 7.1i along c. Its lower end is set by the positive ε₁, and just beyond it ε is 4.6 + 4.8i along a. Its upper end is set by the negative ε₁, and just beyond it ε is −4.9 + 5.4i along c. The next widest such range is from 1.56 to 2.01 eV."]}, "run_times": {"this_property": ["r²SCAN single point with independent-particle optics (24 atoms, 144 k-points, 127 empty bands): 15 min on 16 vCPUs (AMD EPYC)."]}}